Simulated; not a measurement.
{"formula": "C4H17N8O4PS2", "space_group": "P-1", "property": "refractive index and optical absorption", "method": {"name": "r²SCAN+rVV10 by independent particles, moved to HSE06's gap, without excitons, local fields, phonons or spin–orbit coupling", "program": "dft", "known_error": "In our tests on three crystals of molecules or rare-gas atoms the refractive index was 6 to 9% too high, partly because their relaxed cells are denser than the measured ones."}, "notes": ["Local fields, which are strong in a molecule or a molecular ion, would lower the index most along its bonds, and can halve the birefringence, though they hardly changed a carbonate's.", "The onsets rest on HSE06's gap, which is too narrow in such crystals, and leave out excitons, which lower a real edge and so take back much of that error, or reverse it. In our two tests, that gap lay 0.3 and 0.4 eV above the measured edge of absorption.", "Coordinates of k are in the reciprocal axes of the conventional cell.", "The remaining notes are on the crystal's structure and ground state.", "In a crystal of molecules, the gap in r²SCAN+rVV10 was typically 35 to 45% narrower than by G₀W₀ in our tests."], "values": {"refractive_index_at_long_wavelengths": 1.75, "electronic_permittivity": 3.05, "refractive_index_at_589_nm": 1.78, "refractive_index_at_589_nm_by_polarisation": {"at 22° from c": 1.67, "at 54° from b": 1.78, "at 37° from a": 1.88}, "birefringence_at_long_wavelengths": 0.189, "birefringence_at_589_nm": 0.21, "abbe_number": 28, "onset_of_direct_absorption_at_1_per_μm_eV": 4.38, "onset_above_band_gap_eV": 0.19, "onset_of_direct_absorption_at_10_per_μm_eV": 4.81, "direct_absorption_at_589_nm_per_μm": 0, "efficiency_of_an_ideal_solar_cell_0.5_μm_thick_by_direct_absorption_percent": 0.0}, "structure": {"cell": {"a": 7.532, "b": 7.844, "c": 12.14, "alpha": 73.56, "beta": 73.58, "gamma": 86.05}, "sites": [["C", "2i", 0.019, 0.1549, 0.1406], ["C", "2i", 0.0583, 0.6719, 0.5311], ["C", "2i", 0.1454, 0.1078, 0.8606], ["C", "2i", 0.2588, 0.2072, 0.4431], ["H", "2i", -0.0043, 0.3377, 0.8621], ["H", "2i", 0.0467, 0.8474, 0.3776], ["H", "2i", 0.1288, 0.911, 0.1341], ["H", "2i", 0.1122, 0.5089, 0.6803], ["H", "2i", 0.1602, 0.403, 0.3209], ["H", "2i", 0.2116, 0.3231, 0.14], ["H", "2i", 0.2318, 0.3471, 0.8585], ["H", "2i", 0.2685, 0.7518, 0.3842], ["H", "2i", 0.2916, 0.1069, 0.1302], ["H", "2i", 0.2987, 0.5498, 0.5519], ["H", "2i", 0.3118, 0.899, 0.8603], ["H", "2i", 0.4178, 0.0928, 0.8647], ["H", "2i", 0.4467, 0.6493, 0.0104], ["H", "2i", 0.4562, 0.3506, 0.2933], ["H", "2i", 0.4162, 0.2349, 0.6225], ["H", "2i", 0.4708, 0.8408, 0.6144], ["H", "2i", 0.4749, 0.3619, 0.6877], ["P", "2i", 0.3795, 0.6504, 0.1311], ["O", "2i", 0.2024, 0.5361, 0.1821], ["O", "2i", 0.345, 0.8438, 0.1328], ["O", "2i", 0.4705, 0.432, 0.8079], ["O", "2i", 0.498, 0.3331, 0.6105], ["N", "2i", -0.0053, 0.0176, 0.8631], ["N", "2i", 0.128, 0.7559, 0.4178], ["N", "2i", 0.1212, 0.2768, 0.8598], ["N", "2i", 0.1225, 0.3164, 0.4078], ["N", "2i", 0.1619, 0.5617, 0.5913], ["N", "2i", 0.1896, 0.1981, 0.1359], ["N", "2i", 0.3065, 0.0305, 0.8597], ["N", "2i", 0.4239, 0.2377, 0.3642], ["S", "2i", 0.154, 0.6978, 0.8507], ["S", "2i", 0.2263, 0.0444, 0.5736]], "relaxed_in": "r²SCAN+rVV10", "starting_structure": "a measured one from the Crystallography Open Database"}, "ground_state": {"method": "r²SCAN+rVV10", "program": "dft", "energy_above_hull_meV_per_atom": 73, "magnetic_order": "none"}, "notes_on_the_results": {"notes": ["Every transition is moved up by 0.88 eV, which makes the least direct gap 4.24 eV, as in HSE06. The band gap in HSE06 is 4.19 eV, and without phonons nothing is absorbed between the two.", "The transition across r²SCAN+rVV10's least direct gap, at a point near k = (0.25, −0.17, 0.08), is forbidden or nearly so: its Kane energy 2|p|²/m is under 0.01 eV. The first transition at that point whose mean Kane energy is 1 eV or more lies 1.91 eV higher.", "Some polarisation reaches 1 per μm at 4.25 eV, and at 4.65 eV all of them do, a spread of 0.40 eV. The first polarisation lies at 59° from c and the last at 35° from a, 68° apart. In between, the strongest absorption falls back to 1.6 per μm, at 4.34 eV.", "Up to 11 eV, the mean ε₂, smoothed by 0.1 eV, has peaks of 3.0 at 5.0 eV, 3.6 at 6.2 eV, 2.3 at 8.1 eV and 2.3 at 9.6 eV.", "The remaining notes are on the crystal's structure and ground state.", "Its volume ends 5% smaller than in the measured structure from which it began. The calculation leaves out thermal and zero-point expansion."]}, "run_times": {"this_property": ["HSE06 single point with band energies (72 atoms, 12 k-points, bands at 7 k-points): 60 s on 32 vCPUs (Intel Xeon).", "r²SCAN+rVV10 single point with independent-particle optics (72 atoms, 36 k-points, 280 bands, k·p interpolation between the k-points): 42 s on 16 vCPUs (AMD EPYC).", "r²SCAN+rVV10 single point with independent-particle optics (72 atoms, 36 k-points, 1 k-point for the optics, 99 empty bands): 32 s on 16 vCPUs (AMD EPYC).", "Together these used 52 vCPU-minutes."]}}